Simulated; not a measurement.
{"formula": "Rh2PtZn", "space_group": "Cm", "property": "band gap", "method": {"name": "HSE06, without phonons or spin–orbit coupling", "program": "dft", "known_error": "In our tests HSE06 closed several narrow gaps, of up to 0.3 eV, and an optical one of 0.75 eV. A zero can also be false where the real crystal has a lower symmetry."}, "values": {"band_gap_eV": 0.0, "band_gap_with_spin_orbit_eV": null}, "structure": {"cell": {"a": 8.944, "b": 2.734, "c": 4.672, "beta": 100.65}, "sites": [["Rh", "2a", 0, 0, 0], ["Rh", "2a", 0.2522, 0, 0.779], ["Pt", "2a", 0.4982, 0, 0.504], ["Zn", "2a", 0.7483, 0, 0.2689]], "relaxed_in": "r²SCAN", "starting_structure": "a calculated one from the Alexandria database"}, "ground_state": {"method": "r²SCAN", "program": "dft", "energy_above_hull_meV_per_atom": 70, "band_gap_eV": 0.0, "band_gap_with_spin_orbit_eV": 0.0, "magnetic_order": "none"}, "notes_on_the_results": {"notes": ["HSE06 with spin–orbit coupling wasn't run, since so plain a metal would have no gap with it either."]}, "run_times": {"this_property": ["HSE06 single point with band energies (4 atoms, 270 k-points, bands at 12 k-points): 20 s on 16 vCPUs (Intel Xeon)."]}}